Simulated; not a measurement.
{"formula": "ZnBeS2", "space_group": "R3m", "property": "elastic stiffness", "method": {"name": "r²SCAN, from the stresses under strains of about 1% with the atoms relaxed, at 0 K", "program": "dft", "known_error": "In our tests of r²SCAN on semiconductors and insulators without moments, the bulk modulus was typically 6% from the measured one (167 crystals), and the shear modulus 4%, mostly too high (57)."}, "notes": ["The constants are the independent ones, in Voigt's notation, with x along a and y in the plane of a and b.", "The first three moduli are a polycrystal's, as Hill's means of Reuss's and Voigt's bounds, and they give the sound speeds and the Debye temperature. The hydrostatic bulk modulus is a single crystal's, in the limit of zero pressure. The minimum conductivity is Cahill's estimate of what vibrations alone would carry in the same solid fully disordered, at high temperature, and isn't the crystal's.", "An elastically stable crystal can still have unstable vibrations.", "The remaining notes are on the crystal's structure and ground state.", "The gap in r²SCAN is typically 20 to 30% too narrow, by our tests."], "structure": {"cell": {"a": 3.629, "c": 17.867}, "sites": [["Zn", "3a", 0, 0, 0], ["Be", "3a", 0, 0, 0.4994], ["S", "3a", 0, 0, 0.1297], ["S", "3a", 0, 0, 0.6162]], "relaxed_in": "r²SCAN", "starting_structure": "a calculated one from the Materials Project"}, "values": {"bulk_modulus_GPa": 86.0, "shear_modulus_GPa": 46.8, "young_modulus_GPa": 119, "poisson_ratio": 0.27, "elastically_stable": true, "elastic_constants_GPa": {"C11": 151, "C12": 53.3, "C13": 46.0, "C33": 183, "C44": 42.1, "C14": -13.7}, "density_g_per_cm3": 3.39, "hydrostatic_bulk_modulus_GPa": 85.8, "bulk_modulus_bounds_GPa": [85.8, 86.3], "shear_modulus_bounds_GPa": [44.3, 49.3], "universal_anisotropy_index": 0.57, "bulk_over_shear_modulus": 1.84, "young_moduli_along_x_y_z_GPa": [119, 119, 163], "linear_compressibilities_along_x_y_z_per_TPa": [4.13, 4.13, 3.38], "longitudinal_sound_speed_km_per_s": 6.62, "transverse_sound_speed_km_per_s": 3.72, "mean_sound_speed_km_per_s": 4.14, "debye_temperature_K": 479, "minimum_lattice_thermal_conductivity_W_per_m_K": 1.2}, "ground_state": {"method": "r²SCAN", "program": "dft", "energy_above_hull_meV_per_atom": 51, "magnetic_order": "none"}, "run_times": {"this_property": ["r²SCAN relaxation in a fixed cell for the elastic constants, 2 runs (4 atoms, 256 k-points, 4 steps): 7 to 13 s each on 4 vCPUs (Intel Xeon).", "r²SCAN relaxation in a fixed cell for the elastic constants, 2 runs (4 atoms, 256 k-points, 4 steps): 6 to 9 s each on 16 vCPUs (Intel Xeon).", "Together these used 5.3 vCPU-minutes."]}}